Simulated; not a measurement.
{"formula": "Pd12Cu6Al", "space_group": "R-3", "property": "plasma frequency and Fermi velocity", "method": {"name": "r²SCAN", "program": "The DFT code and BoltzTraP2 26.3.1", "known_error": "In our tests on 28 metals, its plasma frequencies missed the measured ones by 13% in the median and were mostly too high, most of all in the magnets Fe and FeSn, at 1.7 and 2.6 times the measured."}, "notes": ["The sums over the Fermi surface are at 300 K, without spin–orbit coupling. The plasma frequency is Drude's, unscreened. All electrons are taken to have one mean free path λ, which isn't calculated. Correlations that make electrons heavier are left out."], "caution": "Some of these results are doubtful; see the notes after them.", "structure": {"cell": {"a": 11.736, "c": 6.618}, "sites": [["Pd", "18f", 0.0147, 0.1411, 0.6667], ["Pd", "18f", 0.0684, 0.5606, 0.6707], ["Cu", "18f", 0.0347, 0.2812, 0.3312], ["Al", "3a", 0, 0, 0]], "relaxed_in": "r²SCAN", "starting_structure": "a calculated one from the Alexandria database"}, "values": {"plasma_frequency_eV": 3.55, "rms_fermi_velocity_1e5_m_per_s": 3.22, "resistivity_times_mean_free_path_1e-16_ohm_m2": 17.2, "lowest_plasma_frequency_eV": 3.09, "highest_plasma_frequency_eV": 4.32, "resistivity_times_mean_free_path_along_best_axis_1e-16_ohm_m2": 12.3, "resistivity_times_mean_free_path_along_worst_axis_1e-16_ohm_m2": 21.6}, "ground_state": {"method": "r²SCAN", "program": "dft", "energy_above_hull_meV_per_atom": 33, "magnetic_order": "none"}, "notes_on_the_results": {"notes": ["The plasma frequency is 3.09 eV in the ab plane and 4.32 along c, with a root mean square of 3.55. On their own k-mesh, these sums have 0.64 states per eV and atom at the Fermi level.", "The resistivity times λ is 21.6 × 10⁻¹⁶ Ω m² in the ab plane and 12.3 along c, with a harmonic mean of 17.2.", "A check of the slopes at some points suggests that the interpolation makes the plasma frequency about 4% too low."]}, "run_times": {"this_property": ["r²SCAN single point with band energies, 38 runs (19 atoms, 200 k-points): from 29 s (bands at 320 k-points) to 3.5 min (bands at 471 k-points) on 16 vCPUs, summing to 57 min.", "BoltzTraP2, band interpolation and Boltzmann transport, 4 runs (19 atoms): from 6 s (11 bands, 60 irreducible k-points) to 14 s (12 bands, 1,128 irreducible k-points) on 4 vCPUs (Intel Xeon), summing to 44 s.", "BoltzTraP2, band interpolation and Boltzmann transport, 2 runs (19 atoms, 12 bands): 36 s (3,299 irreducible k-points) and 5.7 min (9,250 irreducible k-points) on 32 vCPUs (AMD EPYC).", "Together these used 19 vCPU-hours."]}}